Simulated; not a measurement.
{"formula": "Cs2SeI4", "space_group": "I4/mmm", "property": "effective masses", "method": {"name": "r²SCAN+rVV10 without spin–orbit coupling or phonons, as the bare bands' conductivity masses, averaged over each edge's carriers at 300 K", "program": "The DFT code and BoltzTraP2 26.3.1", "known_error": "We have no test on bands as narrow as its holes', whose masses depend strongly on the functional, and whose real carriers often hop as small polarons, while in our tests the electrons' masses of 12 semiconductors were 8% off HSE06's."}, "notes": ["A carrier's mass is the harmonic mean over directions.", "The distance to the next band is the least at one k-point, among the states within 0.1 eV of the edge.", "Spin–orbit coupling on its heavy atoms can change the masses markedly.", "Values are capped at 50 mₑ. A heavier mass is only rough, and the interpolation's noise can make it far too light.", "Coordinates of k are in the reciprocal axes of the conventional cell.", "The remaining notes are on the crystal's structure and ground state.", "The gap of a halide in r²SCAN+rVV10 is typically 25 to 35% too narrow, by our tests."], "structure": {"cell": {"a": 8.284, "c": 10.143}, "sites": [["Cs", "4d", 0, 0.5, 0.25], ["Se", "2a", 0, 0, 0], ["I", "8h", 0.2417, 0.2417, 0]], "relaxed_in": "r²SCAN+rVV10", "starting_structure": "a calculated one from the Alexandria database"}, "values": {"electron_mass_mₑ": 0.56, "electron_masses_by_direction_mₑ": {"in the ab plane": 0.37, "along c": "over 50"}, "electron_density_of_states_mass_mₑ": 2.9, "effective_density_of_conduction_states_at_300_K_per_cm3": 1.3e+20, "conduction_bottom_at": "near k = (0.48, 0, 0.07)", "distance_to_the_next_conduction_band_eV": 0.82, "hole_mass_mₑ": 6.8, "hole_masses_by_direction_mₑ": {"in the ab plane": 4.8, "along c": "over 50"}, "hole_density_of_states_mass_mₑ": 9.8, "effective_density_of_valence_states_at_300_K_per_cm3": 7.7e+20, "valence_top_at": "zone-boundary point k = (0.5, 0.5, 0.5)", "distance_to_the_next_valence_band_eV": 0.22}, "ground_state": {"method": "r²SCAN+rVV10", "program": "dft", "energy_above_hull_meV_per_atom": 54, "magnetic_order": "none"}, "notes_on_the_results": {"notes": ["Electrons, whose edge lies at a point near k = (0.48, 0, 0.07): 0.37 mₑ in the ab plane and 120 along c, with a harmonic mean of 0.56. Their density-of-states mass, with all bands and valleys, is 2.93 mₑ. At the edge's own wavevector, the next band lies 1.02 eV higher. Among the states within 0.1 eV of the edge, that vertical distance falls to about 0.82 eV.", "Holes, whose edge lies at the zone-boundary point k = (0.5, 0.5, 0.5): 4.75 mₑ in the ab plane and 57 along c, with a harmonic mean of 6.85. Their density-of-states mass, with all bands and valleys, is 9.84 mₑ. At the edge's own wavevector, the next band lies 0.55 eV lower. Among the states within 0.1 eV of the edge, that vertical distance falls to about 0.22 eV."]}, "run_times": {"this_property": ["r²SCAN+rVV10 single point with band energies, 2 runs (7 atoms, 3×3×3 k-mesh): 5 s (bands at 1 k-point) and 7 s (bands at 22 k-points) on 4 vCPUs (AMD EPYC).", "r²SCAN+rVV10 single point with band energies, 5 runs (7 atoms, 3×3×3 k-mesh): from 7 s (bands at 132 k-points) to 16 s (bands at 253 k-points) on 16 vCPUs, summing to 57 s.", "BoltzTraP2, band interpolation and Boltzmann transport (7 atoms, 3 bands, 621 irreducible k-points): 8 s on 4 vCPUs (AMD EPYC).", "Together these used 17 vCPU-minutes."]}}